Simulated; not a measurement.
{"formula": "BaSrMgAl", "space_group": "F-43m", "property": "optical response and colour of a metal", "method": {"name": "r²SCAN", "program": "dft", "known_error": "In our tests on 21 metals, its reflectance near 633 nm missed the measured one by 4 percentage points in the median, but by 19 to 28 in copper, TiN and AuAl₂, and in an earlier test by 38 in VN."}, "notes": ["The spectrum is that of independent particles, without local fields or spin–orbit coupling. The free electrons' damping isn't calculated, but taken as 0.1 eV. The transitions between bands are smeared by 0.1 eV, and their lifetimes, which would smooth peaks and dips, are left out.", "A reflectance is a flat surface's at normal incidence, and the colour is that of its mirror reflection in daylight. They and ε are means over polarisations. The film is free-standing and has that mean ε, and the sunlight is AM1.5G. The sphere is far smaller than the wavelength, and a value for a range is a mean over photon energy.", "The lowest plasmon is taken as the first energy at which ε₁ rises through zero with an ε₂ under 2, or under 5 if that zero is sharp. The strongest peak of energy loss can lie far higher. Over 8 eV ε₁ often grazes zero, so the plasmon can be many eV wide, and another zero could have counted. Its energy hasn't been tested against measurement."], "values": {"unscreened_plasma_energy_of_free_electrons_eV": 3.62, "lowest_plasmon_eV": 9.47, "interband_onset_eV": null, "reflectance_percent": {"450 nm": 61, "550 nm": 65, "633 nm": 59, "650 nm": 57}, "permittivity_at_633_nm": {"ε1": -4.6, "ε2": 21}, "interband_ε2": {"0.5 eV": 26, "0.75 eV": 40, "1 eV": 19, "1.25 eV": 18, "1.5 eV": 18, "2 eV": 20, "3 eV": 4.3, "5 eV": 2.4}, "plasmonic_quality_−ε1/ε2_at_633_nm": 0.22, "colour_CIELAB": {"L*": 84, "a*": -5, "b*": 2, "C*": 5}, "sunlight_absorbed_by_an_opaque_piece_percent": 41, "daylight_through_a_10_nm_film_percent": 28, "absorption_of_a_small_sphere_in_water_um2_per_um3": {"400 to 700 nm": 29, "700 to 1350 nm": 7.4}, "mean_interband_ε2_from_800_to_2500_nm": 25}, "structure": {"cell": {"a": 8.306}, "sites": [["Ba", "4a", 0, 0, 0], ["Sr", "4b", 0.5, 0.5, 0.5], ["Mg", "4c", 0.25, 0.25, 0.25], ["Al", "4d", 0.75, 0.75, 0.75]], "relaxed_in": "r²SCAN", "starting_structure": "a calculated one from the Alexandria database"}, "ground_state": {"method": "r²SCAN", "program": "dft", "energy_above_hull_meV_per_atom": 103, "magnetic_order": "none"}, "notes_on_the_results": {"notes": ["The mean ε₁ first rises through zero at 1.67 eV, but with an ε₂ of 19 that is too damped to count as a plasmon. The lowest zero that is sharp, or has little loss, is the plasmon at 9.47 eV.", "Up to 8 eV, the mean ε₂ of the transitions between bands has local peaks of 44 at 0.7 eV, 7.0 at 3.6 eV and 2.0 at 6.5 eV. It is already over 1 at 0.3 eV, the lowest energy that is looked at, so no onset is given. A clear window, in which it stays under 1 just above the plasmon, is looked for only where the plasmon lies under 5 eV.", "Between 0.5 and 5 eV, a small sphere of it in water absorbs with its most prominent peak at 3.20 eV, where its cross-section for each volume is 87 μm² per μm³ and ε is −2.7 + 3.8i. By 5 eV that cross-section has risen further, to 192. The sphere's plasmon needs ε₁ near −3.5 and a small ε₂."]}, "run_times": {"this_property": ["r²SCAN single point with independent-particle optics (4 atoms, 432 k-points, 66 bands, k·p interpolation between the k-points): 22 s on 4 vCPUs (AMD EPYC)."]}}